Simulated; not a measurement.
{"material": "amorphous SiO₂/largely crystalline HfO₂ with an oxide layer of 50% Sc and 50% Sr", "family": "dipole layers between amorphous silica and largely crystalline hafnia", "design": {"dopant": "Sr", "codopant": "Sc", "share": 50}, "added_cations_1e14_per_cm2": {"Sc": 3.63, "Sr": 3.63}, "method": "Learned potentials made this structure. NEP89 quenched the two films, and PET-MAD relaxed them, and then, with every mass set to 25 u, melted the middle of the stack at 5000 K, held it at 3200 K for 4.5 ps, cooled it to 1400 K in 9 ps and then to 100 K, and relaxed it. r²SCAN at 500 eV (PAW, Γ point, dipole correction) then relaxed it for up to 12 steps, towards 0.12 eV/Å. Atoms tagged 0 stayed where the potentials put them, and those tagged 2 moved as one body. The undoped stacks' and crystalline oxides' values were calculated beforehand in the DFT code, with the same PAW files. A threshold shift is the vacuum step of a blank, which is the same stack with a layer of HfO₂, less this stack's.", "check_against_measurements": "This method missed its check: for six elements, differences between mean shifts were 0.32 V off, where 0.25 was allowed and predicting no change gives 0.44. That supports a large change's direction, and not its size. The other quantities are unchecked. Measured with Sc alone, in other stacks: −0.05 V for a whole film of its oxide, with fixed charge taken out (Adachi et al., ECS Transactions 11(4), 157, 2007). Measured with Sr alone, in other stacks: the most negative of five caps of unknown dose (Kirsch et al., Applied Physics Letters, 2008), whose shifts were 0.25 to 0.6 V in size (Sivasubramani et al., VLSI Symposium 2007).", "limits": "There is no silicon channel, gate metal or fixed charge, and the layer was put at the interface by hand. The potentials have no explicit long-range electrostatics. PET-MAD's energies favour large dipoles more than r²SCAN's do, so it probably exaggerates differences between layers. The slab's free faces can set its gap. The melt's height is fixed by an assumed volume for each oxide, which the added thickness mostly repeats.", "note": "This is one small glass. Its step scatters from glass to glass by 0.6 to 1.2 V, depending on the layer, so only the mean of many is a prediction. A state's shares are as the DFT code divides it among the atoms, and another division would give other shares.", "zero_of_the_shifts": "The blank only adds HfO₂ to HfO₂, which should shift nothing, yet its vacuum step lies 0.26 ± 0.05 V from that of the stack with no layer, for an unknown cause. So the zero of these shifts is unsure by about that much, and those from the blank were mostly more negative than the measured ones.", "threshold_shift_of_all_cells_V": {"mean": -0.715, "standard_error": 0.079, "cells": 128, "mean_from_the_stack_with_no_layer": -0.45}, "r2SCAN": {"vacuum_step_hafnia_less_silica_eV": -1.793, "slab_gap_eV": 3.678, "highest_filled_state_shares": {"Si": 0.05, "O": 0.94, "Hf": 0.0, "Sr": 0.01, "Sc": 0.0}, "lowest_empty_state_shares": {"Si": 0.0, "O": 0.39, "Hf": 0.51, "Sr": 0.0, "Sc": 0.09}, "threshold_shift_V": -0.002, "largest_force_left_eV_per_angstrom": 0.056, "dopants": {"Sc": {"effective_coordination_number": 4.51, "oxygen_bond_angstrom": 2.062, "share_of_its_oxygens_on_Si": 0.41, "share_of_its_oxygens_on_Hf": 0.65}, "Sr": {"effective_coordination_number": 4.94, "oxygen_bond_angstrom": 2.545, "share_of_its_oxygens_on_Si": 0.5, "share_of_its_oxygens_on_Hf": 0.56}}, "Si_O_Si_bridges": 42, "oxygens_on_one_Si": 12, "O_O_bonds": 0}, "structure_from_the_learned_potentials": {"cell_angstrom": [10.5, 10.5, 29.0], "elements": "Si O O Si O O Si O O O O O O O O O O O Si Si O Si O O O O Si Si O O Si O O Si Si O Si O Si Si O O O O Si Si O O O O O O O Si Si O O O Si Si Si O O Si O O O Si O O O Si O O O O Hf O O O O Hf O O O O Hf O O O O O O Hf O Hf O O Hf O O O O Hf Hf Hf Hf Hf O Hf Hf Hf Hf O Hf Hf Hf O Hf O O O O Hf O Hf O O O O O O O O O O Hf O O Hf O Hf O O Sr O O O Sc O Sr O O O Sr O Sc Sc Sc O O Sr", "tags": "001001101000110110010000100110111011001001111000011011011100100101110101111211211112112222121222212212221121211121221122111221112212122211222112111111111111111111", "positions_angstrom": [[9.808, 4.388, 6.131], [6.827, 3.411, 7.925], [9.868, 7.148, 12.175], [0.954, 9.727, 6.579], [6.502, 7.398, 5.583], [4.669, 6.797, 10.194], [2.946, 4.452, 9.252], [2.878, 5.903, 8.487], [8.469, 7.422, 9.936], [0.759, 0.532, 5.593], [5.803, 4.938, 6.135], [9.678, 7.114, 7.586], [4.282, 6.334, 12.728], [4.299, 0.102, 11.76], [9.866, 4.404, 7.746], [3.037, 8.42, 9.137], [10.277, 2.152, 12.752], [4.779, 7.23, 7.42], [6.358, 0.833, 6.567], [7.417, 0.874, 10.51], [8.28, 4.0, 5.737], [10.03, 7.358, 6.023], [0.396, 3.266, 5.638], [7.738, 0.859, 7.465], [6.428, 4.333, 10.432], [0.888, 8.255, 5.897], [6.811, 3.658, 6.328], [9.936, 7.06, 10.587], [1.861, 9.927, 10.965], [4.859, 0.7, 7.283], [10.484, 4.214, 9.232], [2.357, 7.305, 11.37], [8.531, 4.273, 12.333], [3.263, 0.778, 7.717], [5.885, 3.308, 9.248], [3.111, 4.761, 10.852], [3.914, 7.117, 8.763], [10.159, 9.804, 7.601], [9.216, 2.868, 11.744], [6.037, 6.415, 6.778], [4.265, 3.652, 8.744], [1.684, 3.546, 13.696], [7.913, 1.923, 11.696], [1.528, 3.735, 9.04], [3.564, 6.227, 11.345], [0.844, 1.93, 6.443], [7.196, 6.24, 7.936], [6.655, 10.052, 5.586], [10.175, 5.834, 5.457], [2.292, 1.781, 11.853], [10.396, 5.598, 10.055], [2.39, 1.992, 7.006], [0.423, 8.129, 9.886], [3.018, 0.581, 10.964], [7.415, 8.677, 5.98], [6.207, 1.797, 9.8], [9.778, 3.154, 10.253], [3.205, 0.964, 9.354], [9.21, 0.554, 8.112], [8.287, 7.394, 8.355], [1.388, 2.048, 13.173], [6.299, 2.237, 5.722], [8.869, 8.301, 5.335], [1.916, 8.473, 10.326], [10.222, 1.77, 7.643], [7.078, 6.271, 12.406], [6.921, 10.088, 11.232], [6.881, 4.72, 11.971], [7.6, 8.695, 7.622], [8.805, 0.567, 9.665], [2.43, 9.941, 7.247], [5.145, 3.722, 16.472], [0.954, 3.686, 16.919], [2.747, 0.182, 20.077], [10.282, 2.693, 19.202], [6.292, 9.036, 23.653], [2.723, 0.204, 16.032], [6.167, 9.006, 17.094], [2.794, 9.038, 23.655], [4.266, 0.165, 17.867], [9.934, 5.282, 19.948], [1.376, 7.228, 19.532], [9.92, 7.888, 19.412], [4.538, 6.633, 21.651], [10.315, 5.795, 14.967], [6.553, 5.395, 19.978], [4.537, 2.635, 23.227], [9.79, 6.597, 23.612], [1.04, 9.357, 21.842], [2.79, 3.784, 23.665], [8.259, 6.235, 17.596], [6.288, 1.342, 23.598], [1.084, 6.285, 17.797], [2.791, 10.472, 22.122], [1.033, 1.387, 21.642], [6.292, 10.473, 22.125], [4.536, 1.382, 21.641], [1.264, 0.635, 17.425], [9.792, 10.477, 22.128], [9.792, 9.04, 23.66], [3.025, 8.156, 18.916], [4.541, 9.355, 21.836], [8.041, 1.386, 21.646], [4.542, 7.889, 23.232], [1.03, 1.099, 19.347], [8.672, 9.518, 18.656], [1.038, 2.635, 23.232], [1.05, 4.144, 18.824], [6.285, 3.784, 23.655], [4.639, 5.057, 19.315], [8.278, 6.524, 19.577], [1.38, 4.63, 15.276], [8.043, 7.889, 23.232], [7.19, 8.273, 19.345], [6.289, 5.224, 22.131], [2.789, 5.224, 22.137], [4.269, 1.473, 19.508], [2.612, 5.408, 19.914], [1.041, 7.891, 23.237], [9.788, 1.344, 23.602], [6.156, 4.968, 16.034], [5.086, 6.838, 18.113], [7.965, 0.66, 17.758], [9.79, 5.227, 22.138], [8.044, 6.635, 21.65], [6.195, 0.529, 16.453], [9.846, 0.046, 19.937], [9.514, 8.971, 16.938], [8.041, 4.109, 21.845], [8.044, 9.358, 21.84], [2.879, 5.823, 15.308], [2.791, 6.596, 23.608], [4.106, 4.404, 17.548], [2.786, 1.342, 23.593], [1.04, 4.11, 21.85], [6.294, 6.593, 23.602], [6.569, 6.989, 16.441], [2.458, 2.672, 19.262], [4.536, 4.106, 21.84], [8.039, 2.638, 23.232], [9.788, 3.786, 23.664], [5.09, 8.92, 18.839], [4.534, 0.508, 15.257], [1.036, 6.638, 21.654], [5.594, 1.59, 13.271], [4.309, 3.434, 15.129], [5.852, 0.063, 19.908], [8.11, 7.236, 15.14], [3.366, 7.206, 16.613], [1.53, 1.002, 14.447], [5.673, 8.43, 12.089], [5.953, 2.468, 17.079], [5.002, 7.199, 15.29], [2.501, 8.815, 15.979], [7.789, 2.565, 19.397], [7.331, 0.734, 14.932], [8.836, 6.237, 13.505], [4.761, 5.29, 14.321], [9.752, 7.038, 16.537], [5.904, 4.016, 13.023], [5.305, 3.159, 19.566], [9.625, 0.64, 15.713]]}, "structure_after_r2SCAN": {"cell_angstrom": [10.5, 10.5, 29.0], "elements": "Si O O Si O O Si O O O O O O O O O O O Si Si O Si O O O O Si Si O O Si O O Si Si O Si O Si Si O O O O Si Si O O O O O O O Si Si O O O Si Si Si O O Si O O O Si O O O Si O O O O Hf O O O O Hf O O O O Hf O O O O O O Hf O Hf O O Hf O O O O Hf Hf Hf Hf Hf O Hf Hf Hf Hf O Hf Hf Hf O Hf O O O O Hf O Hf O O O O O O O O O O Hf O O Hf O Hf O O Sr O O O Sc O Sr O O O Sr O Sc Sc Sc O O Sr", "tags": "001001101000110110010000100110111011001001111000011011011100100101110101111211211112112222121222212212221121211121221122111221112212122211222112111111111111111111", "positions_angstrom": [[9.808, 4.388, 6.131], [6.827, 3.411, 7.925], [9.948, 7.228, 12.115], [0.954, 9.727, 6.579], [6.502, 7.398, 5.583], [4.687, 6.79, 10.165], [2.95, 4.456, 9.25], [2.878, 5.903, 8.487], [8.489, 7.419, 9.93], [0.759, 0.532, 5.593], [5.803, 4.938, 6.135], [9.678, 7.114, 7.586], [4.335, 6.361, 12.66], [4.22, -0.029, 11.734], [9.866, 4.404, 7.746], [3.057, 8.433, 9.123], [10.324, 2.156, 12.698], [4.779, 7.23, 7.42], [6.358, 0.833, 6.567], [7.417, 0.865, 10.504], [8.28, 4.0, 5.737], [10.03, 7.358, 6.023], [0.396, 3.266, 5.638], [7.738, 0.859, 7.465], [6.46, 4.352, 10.39], [0.888, 8.255, 5.897], [6.811, 3.658, 6.328], [9.97, 7.06, 10.533], [1.783, 9.935, 10.895], [4.859, 0.7, 7.283], [10.502, 4.206, 9.214], [2.369, 7.321, 11.349], [8.585, 4.278, 12.263], [3.263, 0.778, 7.717], [5.883, 3.313, 9.238], [3.117, 4.774, 10.845], [3.914, 7.117, 8.763], [10.159, 9.804, 7.601], [9.253, 2.866, 11.689], [6.037, 6.415, 6.778], [4.265, 3.652, 8.744], [1.745, 3.642, 13.456], [7.948, 1.935, 11.652], [1.543, 3.732, 9.022], [3.581, 6.249, 11.305], [0.844, 1.93, 6.443], [7.196, 6.24, 7.936], [6.655, 10.052, 5.586], [10.175, 5.834, 5.457], [2.341, 1.811, 11.713], [10.396, 5.566, 10.073], [2.39, 1.992, 7.006], [0.463, 8.077, 9.776], [2.995, 0.528, 10.909], [7.415, 8.677, 5.98], [6.194, 1.804, 9.821], [9.804, 3.109, 10.196], [3.231, 0.948, 9.335], [9.21, 0.554, 8.112], [8.287, 7.394, 8.355], [1.468, 2.116, 13.032], [6.299, 2.237, 5.722], [8.869, 8.301, 5.335], [1.918, 8.469, 10.287], [10.222, 1.77, 7.643], [7.12, 6.263, 12.388], [6.877, 10.144, 11.307], [6.934, 4.724, 11.92], [7.6, 8.695, 7.622], [8.785, 0.51, 9.66], [2.43, 9.941, 7.247], [5.073, 3.832, 16.412], [1.206, 3.803, 16.667], [3.117, 0.452, 19.8], [10.663, 2.979, 19.017], [6.637, 9.325, 23.375], [2.902, 0.246, 15.838], [6.394, 9.13, 16.827], [3.138, 9.328, 23.377], [4.433, 0.174, 17.585], [10.34, 5.63, 19.674], [1.599, 7.41, 19.279], [10.218, 8.172, 19.027], [4.883, 6.922, 21.372], [10.462, 5.87, 14.798], [6.888, 5.693, 19.737], [4.882, 2.924, 22.949], [10.135, 6.886, 23.334], [1.385, 9.647, 21.564], [3.135, 4.073, 23.386], [8.517, 6.358, 17.364], [6.633, 1.631, 23.32], [1.446, 6.464, 17.504], [3.136, 10.762, 21.843], [1.377, 1.676, 21.364], [6.637, 10.762, 21.847], [4.881, 1.672, 21.363], [1.492, 0.778, 17.217], [10.136, 10.766, 21.85], [10.137, 9.33, 23.381], [3.256, 8.325, 18.709], [4.886, 9.645, 21.558], [8.386, 1.675, 21.367], [4.887, 8.178, 22.953], [1.368, 1.331, 19.109], [8.951, 9.8, 18.346], [1.383, 2.924, 22.954], [1.465, 4.358, 18.525], [6.63, 4.073, 23.376], [4.953, 5.304, 19.156], [8.6, 6.798, 19.305], [1.578, 4.755, 15.034], [8.388, 8.178, 22.954], [7.522, 8.52, 19.044], [6.633, 5.513, 21.852], [3.134, 5.514, 21.859], [4.642, 1.732, 19.112], [2.93, 5.637, 19.702], [1.386, 8.18, 22.958], [10.133, 1.634, 23.324], [6.241, 4.952, 16.015], [5.33, 7.031, 17.935], [8.161, 0.922, 17.455], [10.135, 5.516, 21.86], [8.388, 6.924, 21.371], [6.322, 0.622, 16.212], [10.129, 0.327, 19.648], [9.68, 9.187, 16.599], [8.386, 4.398, 21.566], [8.389, 9.647, 21.561], [3.033, 5.993, 15.08], [3.136, 6.885, 23.33], [4.126, 4.69, 17.448], [3.131, 1.631, 23.314], [1.384, 4.4, 21.572], [6.638, 6.882, 23.324], [6.743, 7.072, 16.29], [2.821, 2.864, 18.945], [4.881, 4.395, 21.561], [8.383, 2.927, 22.953], [10.133, 4.075, 23.386], [5.301, 9.117, 18.612], [4.693, 0.517, 14.989], [1.381, 6.927, 21.376], [5.635, 1.572, 13.001], [4.229, 3.574, 15.07], [6.14, 0.298, 19.574], [8.262, 7.341, 14.961], [3.48, 7.266, 16.495], [1.665, 1.079, 14.288], [5.673, 8.455, 12.308], [5.604, 2.423, 17.048], [5.238, 7.244, 15.083], [2.649, 8.869, 15.787], [8.198, 2.815, 19.157], [7.418, 0.952, 14.697], [8.936, 6.256, 13.403], [4.907, 5.341, 14.211], [9.964, 7.229, 16.277], [5.967, 3.998, 12.962], [5.685, 3.448, 19.325], [9.739, 0.802, 15.324]]}, "run_times": ["melt and quench of 2 cells with the learned potential PET-MAD, 64 runs (162 atoms): 1,805 to 4,701 s each on 4 vCPUs (AMD EPYC, Intel Xeon).", "r²SCAN relaxation, 128 runs (162 atoms): 118 to 1,779 s each on 16 vCPUs (AMD EPYC, Intel Xeon).", "HSE06 single point, 4 runs (162 atoms): 430 to 992 s each on 16 vCPUs (AMD EPYC, Intel Xeon)."]}